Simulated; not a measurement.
{"formula": "CaNbO4", "space_group": "P-1", "property": "effective masses", "method": {"name": "r²SCAN without spin–orbit coupling or phonons, as the bare bands' conductivity masses, averaged over each edge's carriers at 300 K", "program": "The DFT code and BoltzTraP2 26.3.1", "known_error": "We have no test on bands as narrow as its holes', whose masses depend strongly on the functional, and whose real carriers often hop as small polarons, while in our tests the electrons' masses of 12 semiconductors were 8% off HSE06's."}, "notes": ["A carrier's mass is the harmonic mean over directions.", "The distance to the next band is the least at one k-point, among the states within 0.1 eV of the edge.", "Values are capped at 50 mₑ. A heavier mass is only rough, and the interpolation's noise can make it far too light.", "Coordinates of k are in the reciprocal axes of the conventional cell.", "The remaining notes are on the crystal's structure and ground state.", "In a wide-gap oxide of Ti, V, Nb, Ta, Mo or W, the gap in r²SCAN is typically 0 to 15% below the measured edge of absorption, by our tests."], "caution": "Some of these results are doubtful; see the notes after them.", "values": {"electron_mass_mₑ": 2.8, "electron_masses_by_direction_mₑ": {"at 13° from c": 1.8, "at 26° from the normal to the bc plane": 2.6, "at 30° from the normal to the ac plane": 7.8}, "electron_density_of_states_mass_mₑ": 4.7, "effective_density_of_conduction_states_at_300_K_per_cm3": 2.6e+20, "conduction_bottom_at": "near k = (−0.32, 0.25, 0.45)", "distance_to_the_next_conduction_band_eV": 0.13, "hole_mass_mₑ": 5.6, "hole_masses_by_direction_mₑ": {"at 38° from the normal to the ab plane": 2.1, "at 34° from a": 22, "normal to the ac plane": "over 50"}, "hole_density_of_states_mass_mₑ": 13, "effective_density_of_valence_states_at_300_K_per_cm3": 1.2e+21, "valence_top_at": "Γ", "distance_to_the_next_valence_band_eV": 0.45}, "structure": {"cell": {"a": 5.289, "b": 5.408, "c": 6.408, "alpha": 70.84, "beta": 78.31, "gamma": 83.44}, "sites": [["Ca", "2i", 0.2029, 0.4249, 0.235], ["Nb", "2i", 0.2723, 0.0827, 0.8496], ["O", "2i", 0.0158, 0.8058, 0.9269], ["O", "2i", 0.1766, 0.3476, 0.6175], ["O", "2i", 0.4873, 0.0544, 0.3848], ["O", "2i", 0.4966, 0.7532, 0.041]], "relaxed_in": "r²SCAN", "starting_structure": "a calculated one from the Alexandria database"}, "ground_state": {"method": "r²SCAN", "program": "dft", "energy_above_hull_meV_per_atom": 67, "magnetic_order": "none"}, "notes_on_the_results": {"notes": ["Holes, whose edge lies at Γ: 2.06 mₑ at 38° from the normal to the ab plane, 22.3 at 34° from a and 130 normal to the ac plane, with a harmonic mean of 5.57. Their density-of-states mass, with all bands and valleys, is 12.8 mₑ. At the edge's own wavevector, the next band lies 0.81 eV lower. Among the states within 0.1 eV of the edge, that vertical distance falls to about 0.45 eV.", "HSE06 puts the valence top at zone-boundary point k = (0, 0.5, 0), so the holes' masses may differ from these."]}, "run_times": {"this_property": ["r²SCAN single point with band energies, 5 runs (12 atoms, 60 k-points): from 9 s (bands at 78 k-points) to 15 s (bands at 320 k-points) on 16 vCPUs (AMD EPYC), summing to 58 s.", "r²SCAN single point with band energies (12 atoms, 60 k-points, bands at 2 k-points): 9 s on 4 vCPUs (AMD EPYC).", "BoltzTraP2, band interpolation and Boltzmann transport (12 atoms, 4 bands, 501 irreducible k-points): 12 s on 4 vCPUs (AMD EPYC).", "Together these used 17 vCPU-minutes."]}}